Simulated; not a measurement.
{"formula": "C7H12Li2O11S", "space_group": "P-1", "property": "surface energy and band edges", "of": {"face": "(0 0 1)", "termination": "2 H, with half a plane of H at 0.17 Å and 2 O at 0.97 Å beneath it as cut"}, "method": {"name": "r²SCAN+rVV10 on a slab, with HSE06 for the band edges that are marked so", "program": "dft", "known_error": "In our tests on ten faces, ionisation energies were on average 0.4 eV off in HSE06 and 0.8 in r²SCAN, and up to 1.1 and 1.7 too low (MgO), and seven faces' affinities 0.3 and 0.4 eV off on average, and up to 0.9 and 1.2; the surface energy is untested."}, "notes": ["Layers, chains or molecules can stay where the learned potential left them, with forces under the limit, so the outer atoms' moves are unsure.", "The cut isn't flat, but goes round some atoms.", "The cut breaks only hydrogen bonds, 11.6 H···O (1.80 to 1.93 Å) per nm², for the two new faces together.", "The slab is bare and stoichiometric. A learned potential (PET-OMat) chose its cut and starting positions, from which r²SCAN+rVV10 relaxed it, with its middle held. A reconstruction may have been missed.", "The remaining notes are on the crystal's structure and ground state.", "The gap in r²SCAN+rVV10 is typically 20 to 30% too narrow, by our tests."], "caution": "Some of these results are doubtful; see the notes after them.", "values": {"surface_energy_J_per_m2": 0.29, "ionisation_energy_eV": 4.97, "electron_affinity_eV": 2.06, "ionisation_energy_hse06_eV": 5.41, "electron_affinity_hse06_eV": 1.68, "gap_at_face_eV": 2.91, "tensile_surface_stress_averaged_over_directions_N_per_m": 0.3, "outer_atoms_move_out_from_slab_middle_A": {"H": {"least": -0.29, "greatest": -0.09}}}, "structure": {"cell": {"a": 7.455, "b": 7.765, "c": 11.476, "alpha": 100.93, "beta": 92.53, "gamma": 116.62}, "sites": [["Li", "2i", 0.0277, 0.4724, 0.1964], ["Li", "2i", 0.0408, 0.9047, 0.8504], ["H", "2i", 0.0873, 0.267, -0.0122], ["H", "2i", 0.1226, 0.4275, 0.6051], ["H", "2i", 0.2249, 0.6428, 0.9965], ["H", "2i", 0.2762, 0.3861, 0.0902], ["H", "2i", 0.2601, 0.0678, 0.7019], ["H", "2i", 0.3085, 0.5583, 0.8902], ["H", "2i", 0.3583, 0.0908, 1.0111], ["H", "2i", 0.407, 0.0066, 0.89], ["H", "2i", 0.36, 0.5626, 0.4131], ["H", "2i", 0.4328, 0.3262, 0.8874], ["H", "2i", 0.4945, 0.2568, 0.3888], ["H", "2i", 0.4829, 0.419, 0.7771], ["C", "2i", 0.0316, 0.2982, 0.4087], ["C", "2i", 0.1057, 0.8169, 0.4097], ["C", "2i", 0.1131, 0.8555, 0.5351], ["C", "2i", 0.248, 0.963, 0.3599], ["C", "2i", 0.2561, 0.0385, 0.6055], ["C", "2i", 0.3892, 0.1457, 0.4307], ["C", "2i", 0.3918, 0.1847, 0.5547], ["O", "2i", 0.0086, 0.2762, 0.2968], ["O", "2i", 0.0338, 0.3554, 0.6623], ["O", "2i", 0.0434, 0.8994, 0.1548], ["O", "2i", 0.1276, 0.3028, 0.0744], ["O", "2i", 0.1761, 0.4506, 0.4789], ["O", "2i", 0.2391, 0.7231, 0.1656], ["O", "2i", 0.219, 0.6178, 0.91], ["O", "2i", 0.3275, 0.0701, 0.9245], ["O", "2i", 0.4119, 0.0762, 0.1736], ["O", "2i", 0.4715, 0.4503, 0.8627], ["O", "2i", 0.4784, 0.6373, 0.3724], ["S", "2i", 0.2368, 0.9133, 0.2032]], "relaxed_in": "r²SCAN+rVV10", "starting_structure": "a measured one from the Crystallography Open Database", "slab": {"atoms": 132, "thickness_A": 22.3, "surface_cell": {"a": 7.45, "b": 8.0, "gamma": 60.2}}}, "ground_state": {"method": "r²SCAN+rVV10", "program": "dft", "energy_above_hull_meV_per_atom": 97, "magnetic_order": "none"}, "notes_on_the_results": {"notes": ["Relaxing moves H atoms by up to 1.8 Å, so the values are of a face that has rearranged, and may no longer end as it was cut.", "The remaining notes are on the crystal's structure and ground state.", "Its volume ends 6% smaller than in the measured structure from which it began. The calculation leaves out thermal and zero-point expansion."]}, "run_times": {"this_property": ["The learned potential PET-OMat, first guess at the structure, which DFT may not use (66 atoms): 28 s on 4 vCPUs (AMD EPYC).", "The learned potential PET-OMat, screening and relaxations of candidate slabs, 5 runs: from 9 s (at most 128 atoms) to 29 min (at most 200 atoms, 12 faces) on 16 vCPUs, summing to 40 min.", "r²SCAN+rVV10 relaxation in a fixed cell, 8 runs (cell with vacuum): from 23 s (66 atoms, 9 k-points, 9 steps) to 7.7 min (198 atoms, 6 k-points, 7 steps) on 16 vCPUs, summing to 15 min.", "r²SCAN+rVV10 single point, 15 runs: from 7 s (66 atoms, 24 k-points) to 53 s (198 atoms, 6 k-points, cell with vacuum) on 16 vCPUs, summing to 5.2 min.", "r²SCAN+rVV10 single point with band energies, 5 runs: from 6 s (66 atoms, 18 k-points, bands at 1 k-point) to 9.2 min (198 atoms, 6 k-points, bands at 17 k-points, cell with vacuum) on 16 vCPUs, summing to 12 min.", "HSE06 single point with band energies (66 atoms, 18 k-points, bands at 4 k-points): 55 s on 32 vCPUs (Intel Xeon).", "HSE06 single point, 4 runs (4 k-points, cell with vacuum): from 61 s (66 atoms) to 1.9 min (132 atoms) on 16 vCPUs, summing to 6.5 min.", "Together these used 22 vCPU-hours.", "These runs were for 4 cuts of its faces together."]}}